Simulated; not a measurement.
{"formula": "K2MnSnBr6", "space_group": "R-3", "property": "magnetocrystalline anisotropy and orbital moments", "method": {"name": "r²SCAN with spin–orbit coupling, in the projected form, by second variation", "program": "dft", "known_error": "On insulators with first-row d³ or high-spin d⁵ ions in our tests, it missed the measured anisotropy by up to 0.35 meV per magnetic atom. On eight of those in the DFT code, second variation missed by up to 0.13 meV, which was half of that crystal's measured value, and gave the wrong sign for one with a tiny anisotropy. r²SCAN has no unique form for spins that can tilt. On 60 random magnets with small cells, in the DFT code but with older PAW data and coarser k-meshes, the spin–orbit part in its multicollinear form, which we trust less, differed from the projected form's by a median of 21%, and had the other sign for 6. In the projected form, second variation came within 10% of self-consistent runs for 56 of the 58 of those that had both."}, "notes": ["These values belong to the calculated collinear order, which may well not be the real one, and another order would have others.", "Spin–orbit coupling is added to the collinear state by second variation. In r²SCAN the spin moments within atomic spheres are Mn ±4.48 μB. This calculation leaves out the U, so its moments and gap differ from the ground state's. Without spin–orbit coupling, and on a rough k-mesh, the gap is about 2.7 eV.", "The anisotropy is for 0 K, and includes the dipolar energy. We haven't tested the orbital moments against measurements.", "The remaining notes are on the crystal's structure and ground state.", "In our tests on five chlorides and bromides, the gap in r²SCAN with a U was up to 1.5 eV too narrow.", "r²SCAN+U+rVV10 can choose the wrong magnetic order, or give one to a crystal that really has none."], "structure": {"cell": {"a": 7.815, "c": 18.385}, "sites": [["K", "6c", 0, 0, 0.2307], ["Mn", "3a", 0, 0, 0], ["Sn", "3b", 0, 0, 0.5], ["Br", "18f", 0.0218, 0.4224, 0.7488]], "relaxed_in": "r²SCAN+U+rVV10 (U = 1.7 eV on Mn)", "starting_structure": "a calculated one from the Alexandria database"}, "values": {"anisotropy_constant_MJ_per_m3": 0.0032, "anisotropy_energy_meV_per_magnetic_atom": 0.0064, "easy_axis": "[1 −0.52 −0.35]", "hard_axis": "[0.60 1 −0.13]", "direction_is_clear_of_the_known_error": false, "orbital_moments_μB": {"spins along [1 −0.52 −0.35]": {"Mn": 0.014}, "spins along [1 0.35 0.46]": {"Mn": 0.014}}}, "ground_state": {"method": "r²SCAN+U+rVV10", "program": "dft", "energy_above_hull_meV_per_atom": 45, "magnetic_order": "antiferromagnetic"}, "notes_on_the_results": {"notes": ["In the calculated order, spins are opposed in 1/3 of the Mn–Mn pairs at 7.61 Å and in 2/3 at 7.82 Å. The real crystal's pattern can be another.", "The easiest direction comes out as [1 −0.52 −0.35]. Spins along [1 0.35 0.46] cost 0.0064 meV per magnetic atom more, and along [0.60 1 −0.13], the hardest, 0.0267. The barrier between the first two is K = 0.0032 MJ/m³, to within about 0.0002 from the k-points and their smearing. K is less than semilocal functionals usually miss by in an insulator, so which direction is easier isn't settled. The order has less symmetry than the crystal, and this is for the domain whose spins are reversed by the shortest step along [1 2 −1] and kept by that along [211].", "In meV per magnetic atom, the energy along [1 0.35 0.46] less that along [1 −0.52 −0.35] is made of +0.0062 from spin–orbit coupling in second variation and +0.0002 from the dipolar fields between the atoms (without a sample's shape). Half the change in each element's spin–orbit energy is K +0.0000, Mn +0.0010, Sn +0.0022, Br +0.0030. That splits what two elements cause together equally between them, and would add up to the first part if second order were exact.", "Orbital moments are means over a site's atoms, projected on orthogonalised (Löwdin) atomic orbitals, in second variation, and positive where parallel to the atom's spin.", "The dipolar part is summed over the spin density of the run without spin–orbit coupling. It leaves out each atom's field on itself, taking an atom to be all the points that lie nearest to it. With touching spheres as the atoms, it would be +0.0001 meV per magnetic atom, in place of +0.0002.", "In its projected form, r²SCAN sees the spin density only along the direction that is being tested, so a tilt of the spins away from that direction has no exchange field.", "The finest k-mesh has 144 points, with a smearing of 0.05 eV. The directions are compared by their free energies at that smearing. The PAW data and the cutoff, of 528 eV, are the defaults of the DFT code."]}, "run_times": {"this_property": ["r²SCAN single point (20 atoms, 18 k-points, spin-polarised): 21 s on 8 vCPUs (Intel Xeon).", "NumPy and SciPy, dipolar sum over the spin density: 14 s on 8 vCPUs (Intel Xeon).", "r²SCAN single point with force-theorem magnetic anisotropy, continued from the converged state, 2 runs (20 atoms, 18 k-points, spin-polarised): 76 s and 4.0 min (144-point k-mesh for the non-self-consistent bands) on 8 vCPUs (Intel Xeon).", "Together these used 47 vCPU-minutes."]}}